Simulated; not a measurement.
{"formula": "Sc4BC4", "space_group": "P4/mmm", "property": "relaxed structure and formation energy", "method": {"name": "r²SCAN", "program": "dft", "known_error": "On alloys and other crystals with few anions or none in our tests, it missed measured formation enthalpies by 0.05 eV per atom and volumes by 1.5% on average. Its competing phases and elements may have used any of our builds. Put on one zero, their energies agreed within 0.13 meV per atom in nine of ten, but about one magnetic run in fifty ended in another state."}, "notes": ["A learned potential took the relaxation's first steps, and DFT finished it. No distortion of lower symmetry was looked for, except any that an order of spins or orbitals brings, so the crystal may be unstable against one.", "The hull is built from a list of measured and predicted phases of these elements, in the same method. Most of those were relaxed by a learned potential and then loosely by DFT, which in a few left the potential's cell as it was.", "In our tests the cohesive energies of 22 transition metals missed by 0.4 eV per atom on average, and a compound carries its elements' errors in proportion.", "The states at the Fermi level are averaged over about 0.1 eV.", "A label such as Sc1 counts that element's sites, in the structure's order.", "The formation energy is relative to hcp Sc (ferromagnetic in r²SCAN, unlike the real metal; the moments lower that metal by about 40 meV per Sc atom), α-rhombohedral B and graphite.", "Our list of phases has no other structure of this formula, so none was compared.", "The relaxed crystal is itself among the listed phases, one from the Materials Project."], "structure": {"cell": {"a": 3.335, "c": 30.114}, "sites": [["Sc", "2g", 0, 0, 0.0563], ["Sc", "2g", 0, 0, 0.2007], ["Sc", "2g", 0, 0, 0.3116], ["Sc", "2g", 0, 0, 0.454], ["Sc", "2h", 0.5, 0.5, 0.1286], ["Sc", "2h", 0.5, 0.5, 0.3832], ["B", "1c", 0.5, 0.5, 0], ["B", "2h", 0.5, 0.5, 0.2571], ["C", "2g", 0, 0, 0.1285], ["C", "2g", 0, 0, 0.3854], ["C", "2h", 0.5, 0.5, 0.0482], ["C", "2h", 0.5, 0.5, 0.2089], ["C", "2h", 0.5, 0.5, 0.3058], ["C", "2h", 0.5, 0.5, 0.4764]], "relaxed_in": "r²SCAN", "before_relaxation": {"source": "a calculated one from the Alexandria database", "space_group": "P4/mmm", "cell": {"a": 3.337, "c": 30.242}, "sites": [["Sc", "2g", 0, 0, 0.0559], ["Sc", "2g", 0, 0, 0.2007], ["Sc", "2g", 0, 0, 0.3104], ["Sc", "2g", 0, 0, 0.4535], ["Sc", "2h", 0.5, 0.5, 0.1283], ["Sc", "2h", 0.5, 0.5, 0.382], ["B", "1c", 0.5, 0.5, 0], ["B", "2h", 0.5, 0.5, 0.2566], ["C", "2g", 0, 0, 0.1283], ["C", "2g", 0, 0, 0.3848], ["C", "2h", 0.5, 0.5, 0.0483], ["C", "2h", 0.5, 0.5, 0.2082], ["C", "2h", 0.5, 0.5, 0.3054], ["C", "2h", 0.5, 0.5, 0.4766]]}}, "values": {"formation_energy_eV_per_atom": -0.603, "energy_above_hull_meV_per_atom": 59, "cohesive_energy_eV_per_atom": 6.46, "band_gap_eV": 0.0, "states_at_fermi_level_per_eV_per_atom": 0.41, "unenhanced_sommerfeld_coefficient_mJ_per_K2_per_mol_of_atoms": 0.98, "density_g_per_cm3": 3.55, "volume_Å3_per_atom": 12.4, "magnetic_order": "none", "dimensions_of_bonding": 3, "is_polar": false, "nearest_neighbours_Å": {"C–C": 1.42, "B–C": 1.45, "Sc–C": 2.07}, "neighbours": {"Sc1, Sc2 and Sc3": "5 C at 2.17 to 2.37 Å, 4 B at 2.87 to 2.91 Å and 9 Sc at 3.19 to 3.39 Å", "Sc4": "5 C (1 at 2.07 and 4 at 2.45 Å) and 9 Sc (1 at 2.77, 4 at 3.18 and 4 at 3.33 Å) [4 more C at 3.15 Å]", "Sc5": "6 C (4 at 2.36 and 2 at 2.42 Å) and 12 Sc (8 at 3.21 and 4 at 3.33 Å) [ScC₆ octahedron]", "Sc6": "6 C (1 at 2.33, 4 at 2.36 and 1 at 2.81 Å) and 12 Sc (4 at 3.18, 4 at 3.19 and 4 at 3.33 Å) [ScC₆ octahedron, uneven bonds]", "B1 and B2": "2 C at 1.45 to 1.46 Å (180° apart)", "C1 and C2": "6 Sc at 2.07 to 2.36 Å", "C3, C4 and C5": "1 B at 1.45 to 1.46 Å and 5 Sc at 2.33 to 2.42 Å", "C6": "1 C at 1.42 Å and 5 Sc (4 at 2.45 and 1 at 2.81 Å)"}, "lowest_mixture_of_other_formulas": [{"formula": "Sc3BC3", "space_group": "P4/mmm", "share_of_atoms": 0.778, "formation_energy_eV_per_atom": -0.679, "structure_is_by_analogy": true}, {"formula": "Sc15C19", "space_group": "P4/mnc", "share_of_atoms": 0.122, "formation_energy_eV_per_atom": -0.563, "structure_is_from": "the Materials Project"}, {"formula": "Sc4C3", "space_group": "I-43d", "share_of_atoms": 0.1, "formation_energy_eV_per_atom": -0.641, "structure_is_from": "the Materials Project"}], "energy_above_that_mixture_meV_per_atom": 59}, "notes_on_the_results": {"notes": ["Through their 5 C, Sc1 to Sc4 each share edges with 8 Sc, and corners with 5 Sc (Sc–C–Sc 148 to 180°). Through their 6 C, Sc5 and Sc6 each share edges with 12 Sc, and corners with 4 Sc (Sc–C–Sc 177 to 180°). That count leaves out B.", "No lower state came from starting with parallel spins."]}, "run_times": {"relaxation_and_ground_state": ["The learned potential PET-MAD, first guess at the structure, which DFT may not use (27 atoms): 17 s on 4 vCPUs (AMD EPYC).", "r²SCAN single point, 2 runs (27 atoms): 21 s (128 k-points, light settings) and 31 s (49 k-points, spin-polarised) on 4 vCPUs (Intel Xeon).", "r²SCAN single point, 3 runs (27 atoms): from 12 s (128 k-points, spin-polarised, light settings) to 19 s (256 k-points) on 16 vCPUs (Intel Xeon), summing to 46 s.", "r²SCAN relaxation (27 atoms, 128 k-points, 7 steps): 23 s on 16 vCPUs (Intel Xeon).", "r²SCAN single point with band energies (27 atoms, 144 k-points, bands at 100 k-points): 34 s on 16 vCPUs (Intel Xeon).", "Together these used 32 vCPU-minutes."]}}